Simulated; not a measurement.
{"material": "A free film of wurtzite (P6₃mc) AlN with (0001) faces, 3 layers of cations thick, at its crystal's own lattice, bare", "series": ["A free film of wurtzite (P6₃mc) AlN with (0001) faces, at its crystal's own lattice, bare. What changes is the thickness.", "A free film of a compound in the phase wurtzite (P6₃mc) with (0001) faces, 3 layers of cations thick, at its crystal's own lattice, bare. What changes is the compound."], "method": "Plane-wave PAW DFT in VASP 6.6.1, with static nuclei and a 600 eV cutoff, on a neutral periodic film of Al3N3 with 14 Å of vacuum and a dipole correction. It was cut from the crystal's r²SCAN+rVV10 structure (indexed on a cell of 3.102, 3.102 and 4.970 Å at 90.0°, 90.0° and 120.0°), with a face of 3.102 × 3.102 Å at 60.0°. Energies are on a 5×5 k-mesh. Levels are on a 4×4 one with Γ, which can miss a band's edge, and so are HSE06's energies, as differences from r²SCAN+rVV10's. One-shot HSE06 is HSE06's energy and levels on r²SCAN+rVV10's orbitals, without self-consistency. There is no vibrational energy, substrate or electrode. The learned potential PET-MAD, with an electrostatic term of ours, relaxed 224 arrangements of a face on 1 cut between the layers of cations, with the inside held, and then 10 whole films. It also relaxed 1 start made from the forms that like films take at another thickness or strain, in a smaller cell or in a like compound. With steps from PET-MAD, r²SCAN+rVV10 relaxed 4 structures, and this is the lowest. The others ended +0.00, +0.00 and +0.00 eV from it. One that only DFT keeps may have little or no barrier against leaving its phase. No larger cell was searched, and no other phase unless this film or a like one fell into it. Every atom was free, with no symmetry. The other functionals' values are single points on that structure and on its crystal's. By our own marks, a film keeps its phase if at most a twentieth of its middle layers' bonds break, as few are new, and as vectors they lie within 0.28 Å of the crystal's on average. A bond that moves by over 1.2 Å counts as broken.", "known_errors": ["r²SCAN+rVV10's bare surface energies, as means over Wulff shapes, against 17 measured on oxides, nearly all by calorimetry on powders: 28% off on average (our mark is 25%), and 7 are too large in size; the changes between them are 79% off (mark 50%), and 37 of 49 go the right way. This missed our marks. The measurements disagree too: monoclinic ZrO2 has 3.45 J/m² by its heat of solution (Radha et al., 2009), and 1.93 by that of adsorbing water (Drazin and Castro, 2015).", "r²SCAN+rVV10's shifts of the outer atoms, against 18 from diffraction on TiO2, Al2O3, MgO and ZnO: 64% off on average (our mark is 40%), and 12 are too large in size; 16 of 18 have the right sign. This missed our marks.", "The crystals' ionisation energies in HSE06, one-shot or self-consistent, against 9 from photoemission on oxides and GaN: 7% off on average (our mark is 10%), and 3 are too large in size; the changes between them are 71% off (mark 50%), and 24 of 27 go the right way. This missed our marks.", "A search with twice the effort, from another seed, found a lower form, by over 0.02 J/m², in 0 of 40 bare films that keep their phase. The largest gain was 0.00 J/m², or 0% of their mean surface energy.", "The records give the forms so found, but a film with no such start may have missed as much.", "In PBEsol, Quantum ESPRESSO's energies for each area differ from VASP's by 1.1% on average, in 82 of our bare films.", "On average over the 39 of our bare AlN films that had both, one-shot HSE06 differs from self-consistent HSE06 by 0.2% in the energy for each area, +0.12 eV (+1.9%) in the ionisation energy and +0.01 eV (+0.3%) in the gap."], "doubts": ["Some of these results are doubtful; see the notes after them."], "thickness_at_the_crystal's_density_nm": 0.75, "r²SCAN+rVV10_phase": "Of the 8 bonds that its middle has as cut, it has broken 0, and it has made 1 new. As vectors they lie 0.55 Å from the crystal's. The coordination there is 3.4. So it has left its phase, as it was cut. Of the compound's crystals that we calculated, each turned and strained to fit, the nearest to its middle is layered hexagonal (P6₃/mmc), with the atoms a root-mean-square 0.04 Å off, and the next is wurtzite (P6₃mc), at 0.30 Å.", "energies": {"about": "The film's energy over that of its crystal, for the area of its two faces, so it's their mean.", "excess_energy_J_per_m2": {"r²SCAN+rVV10": 2.052, "r²SCAN": 1.873, "PBEsol": 1.843, "LDA": 1.862, "one-shot HSE06": 1.777, "HSE06": 1.774, "spread_as_percent_of_the_main_value": 14}, "the_compound's_usual_phase": "wurtzite (P6₃mc)", "the_film's_energy_over_that_phase's_crystal_meV_per_cation": {"r²SCAN+rVV10": 711.3, "r²SCAN": 649.3, "PBEsol": 638.8, "LDA": 645.5, "one-shot HSE06": 616.0, "HSE06": 614.9}}, "r²SCAN+rVV10_stress": {"about": "The film's stress beyond its crystal's, as the mean of its two faces. It's positive where a face would shrink, and x is along the cell's first axis.", "excess_stress_N_per_m": {"xx": -8.3, "yy": -8.3, "xy": 0.0}}, "r²SCAN+rVV10_polarisation": {"the_crystal's_bound_charge_by_formal_charges": "0.71 e on each face of the cell (136 μC/cm²), positive on the top"}, "levels_eV": {"the_top's_vacuum_over_the_bottom's": {"r²SCAN+rVV10": 0.0, "r²SCAN": 0.0, "PBEsol": 0.0, "LDA": 0.0, "HSE06": 0.0}, "about_the_edges": "Against the vacuum beside each face. The film's own edges are its last filled and first empty levels, wherever in the film they lie.", "the_film's_own_edges": {"r²SCAN+rVV10": {"top": {"ionisation_energy": 5.86, "electron_affinity": 1.37}, "bottom": {"ionisation_energy": 5.86, "electron_affinity": 1.37}, "gap": 4.49}, "one-shot HSE06": {"top": {"ionisation_energy": 6.41, "electron_affinity": 1.29}, "bottom": {"ionisation_energy": 6.41, "electron_affinity": 1.29}, "gap": 5.12}, "HSE06": {"top": {"ionisation_energy": 6.32, "electron_affinity": 1.22}, "bottom": {"ionisation_energy": 6.32, "electron_affinity": 1.22}, "gap": 5.1}}}, "r²SCAN+rVV10_structure": {"about": "Coordinations are Hoppe's effective ones, with their weighted bond lengths. An anion's charge is Bader's, with its hydrogens'. A face's anions are those down to 1.2 Å under its outer layer of cations.", "space_group_within_0.05_A": "P-6m2", "its_cut_leaves_two_like_faces": false, "the_crystal": {"coordination": 4.0, "bond_A": 1.888, "bader_charge_e": 2.42, "anions": ["2 N on 4 cations at 1.89 Å, -2.42 e"]}, "layers_of_cations_from_the_top": {"coordination": [3.4, 3.4, 3.4], "bond_A": [1.811, 1.811, 1.811], "bader_charge_e": [2.42, 2.44, 2.42]}, "spacings_between_them_A": [2.128, 2.128], "their_changes_from_the_crystal's_percent": [-14.3, -14.3], "each_face's_anions_and_any_foreign_ones_inside": {"top": ["1 N on 3 cations at 1.79 Å, -2.40 e"], "bottom": ["1 N on 3 cations at 1.79 Å, -2.40 e"]}, "cell_A": [[3.102, 0.0, 0.0], [1.551, 2.686, 0.0], [0.0, 0.0, 18.4]], "fractional_positions": {"N": "0.3375 0.3294 0.6208; 0.6708 0.6626 0.5000; 0.3375 0.3294 0.3792", "Al": "0.6709 0.6627 0.6157; 0.3375 0.3293 0.5000; 0.6709 0.6627 0.3843"}}, "notes_on_the_results": {"doubts": ["This film has left the phase that it was cut from, so its values are those of what it became, and its energy for each area isn't that phase's surface energy. "]}, "run_times": ["a crystal's r²SCAN+rVV10 relaxation in VASP, with steps from PET-MAD, 4 runs (2 to 4 atoms): 84 to 162 s each on 8 vCPUs (AMD EPYC).", "a search of the faces with the learned potential PET-MAD, 2 runs (6 atoms): 54 to 92 s each on 16 vCPUs (AMD EPYC, Intel Xeon).", "a film's r²SCAN+rVV10 relaxation in VASP, with steps from PET-MAD, 4 runs (6 atoms): 191 to 1,910 s each on 8 vCPUs (AMD EPYC, Intel Xeon).", "relaxations with the learned potential PET-MAD (6 atoms): 28 s on 8 vCPUs (Intel Xeon).", "a film's single points in VASP, in r²SCAN+rVV10, r²SCAN, PBEsol and the LDA, with Bader's charges by critic2 (6 atoms): 206 s on 8 vCPUs (AMD EPYC).", "a film's one-shot HSE06 single point in VASP, after one in r²SCAN+rVV10 (6 atoms): 67 s on 8 vCPUs (Intel Xeon).", "a film's HSE06 single point in VASP, after one in r²SCAN+rVV10 (6 atoms): 153 s on 8 vCPUs (AMD EPYC).", "a crystal's single points in VASP, in r²SCAN+rVV10, r²SCAN, PBEsol and the LDA, with Bader's charges by critic2, 2 runs (4 atoms): 78 to 229 s each on 8 vCPUs (AMD EPYC).", "a crystal's one-shot HSE06 single point in VASP, after one in r²SCAN+rVV10, 2 runs (4 atoms): 40 to 73 s each on 8 vCPUs (AMD EPYC).", "a crystal's HSE06 single point in VASP, after one in r²SCAN+rVV10, 2 runs (4 atoms): 76 to 232 s each on 16 vCPUs (AMD EPYC, Intel Xeon).", "a crystal's r²SCAN+rVV10 relaxation in VASP, with steps from PET-MAD (8 atoms): 309 s on 16 vCPUs (AMD EPYC)."]}